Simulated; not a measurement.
{"material": "Hf0.5Zr0.5O2 with Mg on 6.25% of the cation sites and compensating vacancies on 3.12% of the O sites, as a (001) film at +2% biaxial strain", "wanted": "its permittivity, stiffness and piezoelectric constants", "series": ["Hf0.5Zr0.5O2 with n Mg on cation sites and n anion vacancies, in a cell of 32 formula units, as a (001) film at +2% strain: the number n changes", "Hf0.5Zr0.5O2 with 2 X on cation sites and 2 anion vacancies, in a cell of 32 formula units, as a (001) film at +2% strain: the element X changes", "Hf0.5Zr0.5O2 with 2 Mg on cation sites and 2 anion vacancies, in a cell of 32 formula units, as a (001) film: the strain changes", "Fluorite oxides with 2 Mg on cation sites and 2 anion vacancies, in a cell of 32 formula units, as a (001) film at +2% strain: the host changes"], "method": "Plane-wave PAW DFT in our DFT code, at 0 K, in a neutral periodic cell of 32 formula units, Hf15Zr15Mg2O62, with a smooth cutoff centred at 570 eV (510 in HSE06). Structures were searched with the learned potential PET-MAD, and relaxed on the forces of r²SCAN+rVV10. The cations are in one fixed quasi-random arrangement. Vacancies and guest anions are on the lowest sites that a search of each stress-free phase found. The search for the tetragonal phase leans against forms in which Hf and Zr lose their eighth bond, so such a form can lie lower. The film is a bulk cell with no surfaces, whose plane is held at this strain from the same composition's stress-free polar phase (positive is tensile). It can stretch and shear out of that plane. The other phases are clamped to that plane, each in the lowest of the orientations that fit it best. One that wasn't found may last in an orientation that fits less well. Values in r²SCAN, PBEsol and LDA are each relaxed again in that functional, on its own lattice. Gaps are between the last filled and the first empty level on four k-points that include Γ, after a search for lower electronic states, and HSE06's are on the r²SCAN+rVV10 structures. Optical permittivities and Born charges are by perturbation theory, on k-points that our DFT code refines. The ions' harmonic response, the stiffness and the Berry phases are by finite differences on the k-point (¼, ¼, ¼).", "definitions": "Permittivities are relative and at fixed strain, stiffnesses are at fixed field, and piezoelectric constants are the proper ones. All are those of one domain, with no part from moving walls, hopping defects or a change of phase. Axes 1, 2 and 3 are x, y and z, which lie along or near each cell's a, b and c. In the polar phase a is the long axis, and c points along the polarisation as counted from the fluorite structure. The tetragonal phase has a cell like the fluorite's, and its fourfold axis is that of its largest shift, which is usually a. d33f is along the normal of the film, with the plane across it clamped. A mean is a third of the trace. Stiffnesses are the slopes of the stress in the strained state, and C13 is that of σ3. The effective polar frequency is that at which one vibration with all the Born charges' strength would give the ions' part of the permittivity. The shifts are means along axis 3, for a field or a strain along it, and linearity is tested only there. Coordinations are Hoppe's effective ones.", "known_errors": ["Mean errors of r²SCAN+rVV10 against measurements at room temperature, with marks that were set beforehand: monoclinic and polar fluorites' static permittivity, 17% on 4 values (mark 25%); bulk yttria-stabilised zirconia's static permittivity, 21% on 4 values (mark 20%) and 44% on 1 change with doping, which misses; doped tetragonal and cubic films' static permittivity, 41% on 6 values (mark 25%), which misses; yttria-stabilised zirconia's optical permittivity, 9% on 1 value (mark 10%).", "For HfO2 and its alloys alone, the sizes were off by these amounts: static permittivity −31 to +145% (8 values).", "For ZrO2 and its alloys alone, the sizes were off by these amounts: static permittivity −11 to +27% (6 values); optical permittivity +9% (1 value).", "Laboratories differ by up to about half on these permittivities. Stiffnesses, piezoelectric constants, strained films and uncompensated vacancies weren't checked against measurements.", "Against denser k-meshes, in one or two doped cells, the semilocal permittivities, stiffnesses and e33 moved by 0.2% at most, and the shears' e by under 2%, but the one k-point splits tetragonal HfO2's two equal principal values by up to 6%.", "In 16 polar cells VASP, along our DFT code's patterns of shifts, differed on average by 2.9% in the ions' part of ε33, 3.7% in e33 and 0.6% in C33.", "In 3 doped hafnias, the standard deviation between two or three quasi-random arrangements was 0 to 2% in the monoclinic phase's mean static permittivity, 1 to 5% in the polar one's, 18 to 39% in the tetragonal one's and 7 to 43% in e33.", "In 5 doped zirconias, the standard deviation between two or three quasi-random arrangements was 0 to 1% in the monoclinic phase's mean static permittivity, 1 to 10% in the polar one's, 2 to 7% in the tetragonal one's and 3 to 32% in e33."], "doubts": ["Some of these results are doubtful; see the notes after them."], "phases": {"polar orthorhombic (Pca2₁)": {"mean_static_permittivity": {"r²SCAN+rVV10": 25.0, "r²SCAN": 26.0, "PBEsol": 26.4, "LDA": 24.6}, "static_permittivity_normal_to_the_film": {"r²SCAN+rVV10": 27.0, "r²SCAN": 28.1, "PBEsol": 27.8, "LDA": 25.9}, "static_permittivity_11_22_33": {"r²SCAN+rVV10": [20.9, 27.2, 27.0], "r²SCAN": [21.3, 28.7, 28.1], "PBEsol": [22.3, 29.1, 27.8], "LDA": [21.1, 26.7, 25.9]}, "mean_optical_permittivity": {"r²SCAN+rVV10": 4.74, "r²SCAN": 4.71, "PBEsol": 5.15, "LDA": 5.16}, "e33_C_per_m2": {"r²SCAN+rVV10": -1.4, "r²SCAN": -1.39, "PBEsol": -1.38, "LDA": -1.45}, "e31_C_per_m2": {"r²SCAN+rVV10": -1.97, "r²SCAN": -2.51, "PBEsol": -1.94, "LDA": -1.3}, "e32_C_per_m2": {"r²SCAN+rVV10": -1.44, "r²SCAN": -1.58, "PBEsol": -1.41, "LDA": -1.23}, "e15_C_per_m2": {"r²SCAN+rVV10": -0.26, "r²SCAN": -0.36, "PBEsol": -0.28, "LDA": -0.15}, "e24_C_per_m2": {"r²SCAN+rVV10": 0.54, "r²SCAN": 0.5, "PBEsol": 0.56, "LDA": 0.62}, "d33f_pm_per_V": {"r²SCAN+rVV10": -3.9, "r²SCAN": -3.91, "PBEsol": -4.02, "LDA": -4.05}, "C11_C22_C33_GPa": {"r²SCAN+rVV10": [266, 354, 361], "r²SCAN": [230, 345, 358], "PBEsol": [259, 337, 344], "LDA": [304, 360, 358]}, "C23_C13_C12_GPa": {"r²SCAN+rVV10": [112, 81, 82], "r²SCAN": [109, 68, 66], "PBEsol": [109, 81, 82], "LDA": [119, 100, 104]}, "C44_C55_C66_GPa": {"r²SCAN+rVV10": [73, 64, 88], "r²SCAN": [71, 56, 82], "PBEsol": [68, 61, 83], "LDA": [73, 71, 93]}, "gap_eV": {"r²SCAN+rVV10": 4.19, "r²SCAN": 4.25, "PBEsol": 3.74, "LDA": 3.72, "HSE06": 5.32}, "lattice_constants_A": {"r²SCAN+rVV10": [5.324, 5.146, 5.02], "r²SCAN": [5.341, 5.157, 5.036], "PBEsol": [5.318, 5.141, 5.012], "LDA": [5.27, 5.102, 4.967]}, "what_explains_them_in_r²SCAN+rVV10": {"angles_deg": [90.4, 90.3, 90.0], "volume_per_cation_site_A3": 34.39, "density_g_per_cm3": 7.675, "by_element": {"Mg": {"coordination": 4.9, "bond_A": 2.083, "bader_charge_e": 1.77, "mean_born_charge_e": 2.28, "shift_against_O_pm_per_MV_per_cm": 0.91, "shift_against_O_pm_per_percent_of_strain": -1.31}, "Hf": {"coordination": 6.5, "bond_A": 2.135, "bader_charge_e": 2.73, "mean_born_charge_e": 5.17, "shift_against_O_pm_per_MV_per_cm": 0.95, "shift_against_O_pm_per_percent_of_strain": -1.03}, "Zr": {"coordination": 6.5, "bond_A": 2.152, "bader_charge_e": 2.69, "mean_born_charge_e": 5.26, "shift_against_O_pm_per_MV_per_cm": 1.0, "shift_against_O_pm_per_percent_of_strain": -0.96}, "O": {"coordination": 3.3, "bond_A": 2.141, "bader_charge_e": -1.37, "mean_born_charge_e": -2.6}}, "mean_stress_in_the_plane_GPa": 7.9, "anions'_mean_polar_shift_A": 0.229, "vacancies'_and_guest_anions'_sites": [{"what": "anion vacancy", "bonded_sites": ["Hf", "Mg", "Zr"], "nearest_dopant_A": 2.2, "nearest_vacancy_A": 3.0}, {"what": "anion vacancy", "bonded_sites": ["Hf", "Mg", "Zr"], "nearest_dopant_A": 2.1, "nearest_vacancy_A": 3.0}], "effective_polar_frequency_per_cm": 281, "ions'_part_of_the_permittivity_33": {"linear": 22.3, "between fields of ±1 MV/cm": 22.3}, "with_the_ions_clamped": {"e33_C_per_m2": 0.5, "C33_GPa": 416}, "ions'_part_of_e33_C_per_m2": {"linear": -1.9, "between strains of ±0.5%": -1.9}}}, "tetragonal (P4₂/nmc)": {"orientation": "It has its fourfold axis in the film's plane.", "mean_static_permittivity": {"r²SCAN+rVV10": 37.9, "LDA": 34.3}, "static_permittivity_normal_to_the_film": {"r²SCAN+rVV10": 40.9, "LDA": 35.3}, "static_permittivity's_principal_values": {"r²SCAN+rVV10": [20.4, 39.8, 53.5], "LDA": [21.2, 35.3, 46.5]}, "mean_optical_permittivity": {"r²SCAN+rVV10": 4.72, "LDA": 5.14}, "gap_eV": {"r²SCAN+rVV10": 4.59, "LDA": 4.03, "HSE06": 5.75}, "lattice_constants_A": {"r²SCAN+rVV10": [5.324, 5.146, 5.024], "LDA": [5.27, 5.102, 4.97]}, "share_of_Hf_and_Zr_with_eight_bonds_of_those_that_vacancies_allow": {"r²SCAN+rVV10": 0.44, "LDA": 0.49}, "no_value": {"r²SCAN": "It distorted past our own limits for counting it as that phase. It ended 0.56 Å rms from the pure tetragonal phase, with 7 atoms over 0.7 Å from its sites, and 20% of the way to the antipolar phase.", "PBEsol": "It distorted past our own limits for counting it as that phase. It ended 0.57 Å rms from the pure tetragonal phase, with 10 atoms over 0.7 Å from its sites, and 20% of the way to the antipolar phase."}, "what_explains_them_in_r²SCAN+rVV10": {"angles_deg": [90.5, 89.3, 90.0], "volume_per_cation_site_A3": 34.41, "density_g_per_cm3": 7.67, "by_element": {"Mg": {"coordination": 4.8, "bond_A": 2.067, "bader_charge_e": 1.77, "mean_born_charge_e": 2.26, "shift_against_O_pm_per_MV_per_cm": 2.55}, "Hf": {"coordination": 6.0, "bond_A": 2.121, "bader_charge_e": 2.72, "mean_born_charge_e": 5.15, "shift_against_O_pm_per_MV_per_cm": 1.78}, "Zr": {"coordination": 6.5, "bond_A": 2.159, "bader_charge_e": 2.69, "mean_born_charge_e": 5.27, "shift_against_O_pm_per_MV_per_cm": 1.76}, "O": {"coordination": 3.2, "bond_A": 2.137, "bader_charge_e": -1.37, "mean_born_charge_e": -2.59}}, "mean_stress_in_the_plane_GPa": 8.1, "anions'_mean_tetragonal_shift_along_a_b_c_A": [0.3, 0.0, 0.02], "vacancies'_and_guest_anions'_sites": [{"what": "anion vacancy", "bonded_sites": ["Hf", "Mg", "Zr", "Zr"], "nearest_dopant_A": 2.1, "nearest_vacancy_A": 5.7}, {"what": "anion vacancy", "bonded_sites": ["Hf", "Hf", "Mg", "Zr"], "nearest_dopant_A": 2.1, "nearest_vacancy_A": 5.7}], "effective_polar_frequency_per_cm": 218, "ions'_part_of_the_permittivity_33": {"linear": 36.2, "between fields of ±1 MV/cm": 41.3}}}, "monoclinic (P2₁/c)": {"orientation": "It has its long axis (when stress-free) in the film's plane and its twofold axis in the film's plane.", "mean_static_permittivity": {"r²SCAN+rVV10": 17.7, "r²SCAN": 18.1, "PBEsol": 18.6, "LDA": 17.6}, "static_permittivity_normal_to_the_film": {"r²SCAN+rVV10": 19.3, "r²SCAN": 19.7, "PBEsol": 20.3, "LDA": 19.3}, "static_permittivity's_principal_values": {"r²SCAN+rVV10": [15.5, 18.3, 19.3], "r²SCAN": [15.8, 18.8, 19.7], "PBEsol": [16.2, 19.1, 20.3], "LDA": [15.4, 18.1, 19.3]}, "mean_optical_permittivity": {"r²SCAN+rVV10": 4.58, "r²SCAN": 4.55, "PBEsol": 4.96, "LDA": 4.97}, "gap_eV": {"r²SCAN+rVV10": 4.12, "r²SCAN": 4.16, "PBEsol": 3.66, "LDA": 3.62, "HSE06": 5.25}, "lattice_constants_A": {"r²SCAN+rVV10": [5.324, 5.146, 5.123], "r²SCAN": [5.341, 5.157, 5.137], "PBEsol": [5.318, 5.141, 5.121], "LDA": [5.27, 5.102, 5.081]}, "what_explains_them_in_r²SCAN+rVV10": {"angles_deg": [90.1, 99.3, 90.0], "volume_per_cation_site_A3": 34.63, "density_g_per_cm3": 7.622, "by_element": {"Mg": {"coordination": 5.7, "bond_A": 2.109, "bader_charge_e": 1.77, "mean_born_charge_e": 2.25, "shift_against_O_pm_per_MV_per_cm": 0.48}, "Hf": {"coordination": 6.6, "bond_A": 2.121, "bader_charge_e": 2.72, "mean_born_charge_e": 5.1, "shift_against_O_pm_per_MV_per_cm": 0.56}, "Zr": {"coordination": 6.5, "bond_A": 2.133, "bader_charge_e": 2.68, "mean_born_charge_e": 5.17, "shift_against_O_pm_per_MV_per_cm": 0.6}, "O": {"coordination": 3.4, "bond_A": 2.128, "bader_charge_e": -1.36, "mean_born_charge_e": -2.56}}, "mean_stress_in_the_plane_GPa": 0.6, "vacancies'_and_guest_anions'_sites": [{"what": "anion vacancy", "bonded_sites": ["Hf", "Mg", "Zr"], "nearest_dopant_A": 2.0, "nearest_vacancy_A": 6.2}, {"what": "anion vacancy", "bonded_sites": ["Hf", "Mg", "Zr"], "nearest_dopant_A": 2.0, "nearest_vacancy_A": 6.2}], "effective_polar_frequency_per_cm": 347, "ions'_part_of_the_permittivity_33": {"linear": 14.7, "between fields of ±1 MV/cm": 14.7}}}}, "changes": {"from": "Hf0.5Zr0.5O2 with Mg on 6.25% of the cation sites and compensating vacancies on 3.12% of the O sites, as a (001) film at 0% biaxial strain", "the polar phase's static permittivity normal to the film": {"r²SCAN+rVV10": 0.7, "r²SCAN": 1.7, "PBEsol": 0.9, "LDA": -1.0, "methods_agree_on_the_sign": "no"}, "the polar phase's e33, in C/m²": {"r²SCAN+rVV10": -0.67, "r²SCAN": -0.72, "PBEsol": -0.65, "LDA": -0.69, "methods_agree_on_the_sign": "yes"}, "the polar phase's d33 with its plane clamped, in pm/V": {"r²SCAN+rVV10": -2.06, "r²SCAN": -2.22, "PBEsol": -2.09, "LDA": -2.18, "methods_agree_on_the_sign": "yes"}, "the tetragonal phase's static permittivity normal to the film, with its fourfold axis in the film's plane": {"r²SCAN+rVV10": 0.6, "LDA": -1.8, "methods_agree_on_the_sign": "no", "note": "In at least one method the other case's tetragonal cell is far from its pure phase."}}, "r²SCAN+rVV10_structure_of_the_polar_phase": {"cell_A": [[10.649, 0.0, 0.0], [0.0, 10.293, 0.0], [-0.055, -0.068, 10.04]], "fractional_positions": {"Mg": "0.9767 0.9551 0.0100; 0.7637 0.5110 0.7289", "Hf": "0.9838 0.9926 0.5058; 0.0153 0.7572 0.2512; 0.9812 0.5006 0.5008; 0.0268 0.2803 0.7413; 0.7332 0.7572 0.4938; 0.7371 0.2620 0.5123; 0.5158 0.7512 0.7468; 0.5149 0.7570 0.2488; 0.4925 0.4890 0.0008; 0.4854 0.4901 0.5003; 0.5212 0.2622 0.7521; 0.2618 0.9887 0.2538; 0.2315 0.7578 0.0014; 0.2335 0.7596 0.5036; 0.2537 0.2602 0.9886", "Zr": "0.0106 0.7578 0.7531; 0.9809 0.4897 0.9950; 0.0063 0.2642 0.2655; 0.7476 0.9835 0.7446; 0.7686 0.9935 0.2442; 0.7336 0.7526 0.9955; 0.7650 0.4938 0.2514; 0.7437 0.2550 0.0019; 0.4821 0.9914 0.0030; 0.4814 0.9908 0.5019; 0.5202 0.2553 0.2538; 0.2572 0.9914 0.7591; 0.2703 0.5007 0.7498; 0.2656 0.4941 0.2453; 0.2390 0.2546 0.4965", "O": "0.8566 0.8778 0.8731; 0.8824 0.8590 0.6243; 0.8620 0.8643 0.3768; 0.8804 0.8382 0.1287; 0.9312 0.5914 0.8258; 0.8200 0.5984 0.5568; 0.9342 0.5919 0.3194; 0.8140 0.5839 0.0668; 0.8938 0.3181 0.8845; 0.8895 0.3673 0.6264; 0.8623 0.3586 0.3804; 0.8888 0.3622 0.1321; 0.8308 0.1030 0.5997; 0.9318 0.0957 0.3359; 0.8482 0.0973 0.0799; 0.5999 0.8939 0.8706; 0.6314 0.8871 0.6199; 0.6082 0.8912 0.3725; 0.6363 0.8911 0.1213; 0.6814 0.6676 0.8161; 0.5670 0.6574 0.5670; 0.6823 0.6614 0.3169; 0.5672 0.6568 0.0727; 0.6154 0.3815 0.8845; 0.6349 0.3909 0.6290; 0.6149 0.3907 0.3799; 0.6400 0.3883 0.1299; 0.6856 0.1499 0.8323; 0.5761 0.1495 0.5842; 0.6853 0.1550 0.3342; 0.5774 0.1483 0.0841; 0.3561 0.8610 0.8786; 0.3821 0.8592 0.6286; 0.3605 0.8568 0.3770; 0.3849 0.8580 0.1274; 0.4365 0.5913 0.8243; 0.3211 0.5947 0.5714; 0.4332 0.5894 0.3185; 0.3168 0.5868 0.0680; 0.3707 0.3620 0.8705; 0.3898 0.3563 0.6230; 0.3620 0.3601 0.3718; 0.3944 0.3556 0.1208; 0.4183 0.1068 0.8368; 0.3172 0.0942 0.5811; 0.4265 0.0950 0.3294; 0.3066 0.0931 0.0792; 0.1068 0.8861 0.8809; 0.1328 0.8951 0.6288; 0.1115 0.8908 0.3805; 0.1358 0.8867 0.1316; 0.1847 0.6628 0.8211; 0.0703 0.6602 0.5748; 0.1848 0.6569 0.3258; 0.0731 0.6456 0.0795; 0.1291 0.4034 0.8716; 0.1402 0.3950 0.6216; 0.1105 0.3955 0.3740; 0.1367 0.3500 0.1207; 0.1525 0.1504 0.8454; 0.0729 0.1577 0.5802; 0.1747 0.1536 0.3220"}}, "notes_on_the_results": {"doubts": ["In every method the tetragonal cell has distorted with the cell's own period, and only 44 to 49% of the Hf and Zr that could have eight bonds keep them. That can halve its permittivity."]}, "run_times": ["one phase's search with PET-MAD, and its r²SCAN+rVV10 relaxations in our DFT code, 3 runs (94 atoms): 1,218 to 1,842 s each on 4 vCPUs (AMD EPYC).", "one phase's search with PET-MAD, and its r²SCAN+rVV10 relaxations in our DFT code, 3 runs (94 atoms): 1,594 to 2,554 s each on 8 vCPUs (AMD EPYC).", "one phase's r²SCAN+rVV10 relaxations in our DFT code as a clamped film, with starts and steps from PET-MAD, 3 runs (94 atoms): 152 to 821 s each on 8 vCPUs (Intel Xeon).", "r²SCAN+rVV10 relaxations and responses to fields and strains, for 3 phases, in our DFT code (94 atoms): 2,948 s on 16 vCPUs (AMD EPYC).", "the phases relaxed again in r²SCAN, in our DFT code, with steps from PET-MAD (94 atoms): 670 s on 8 vCPUs (Intel Xeon).", "r²SCAN relaxations and responses to fields and strains, for 2 phases, in our DFT code (94 atoms): 3,721 s on 16 vCPUs (Intel Xeon).", "the phases relaxed again in PBEsol, in our DFT code, with steps from PET-MAD (94 atoms): 513 s on 8 vCPUs (Intel Xeon).", "PBEsol relaxations and responses to fields and strains, for 2 phases, in our DFT code (94 atoms): 1,537 s on 16 vCPUs (Intel Xeon).", "the phases relaxed again in LDA, in our DFT code, with steps from PET-MAD (94 atoms): 399 s on 8 vCPUs (Intel Xeon).", "LDA relaxations and responses to fields and strains, for 3 phases, in our DFT code (94 atoms): 3,064 s on 16 vCPUs (Intel Xeon).", "HSE06 single points in our DFT code, with a search for lower electronic states (94 atoms): 29 s on one H100."]}